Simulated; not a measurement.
{"film": "amorphous CaMgSi₂O₆", "guest": "Cd", "method": "Plane-wave PAW DFT in our DFT code, at Γ, in fixed periodic cells with one added atom of the guest. Many starts were proposed by a learned potential, and r²SCAN found every structure here, with a cutoff of 330 eV, coarse grids and a held total spin. Energies are single points at those structures, with a free spin and the program's search for lower electronic states, in r²SCAN, r²SCAN+rVV10 and PBEsol at 570 eV, and in HSE06 and DD-PBE0 at 510 eV. (The cutoffs are smooth, and the program's warnings quote their upper ends, 10% higher.) Another method may prefer another site, spin or path than r²SCAN's. DD-PBE0 is PBE0 with 1/ε∞ of exact exchange, here 0.38. A full shell with a wide gap was tested for a magnetic state only in r²SCAN. There is no spin–orbit coupling, and no thermal or zero-point term. A cell's highest filled and lowest empty Kohn–Sham levels are given where they lie at the guest, shifted for its images, which can put them outside the gap.", "cells": "The film is modelled by 6 periodic cells, with no surface, which were chosen from 8 for a low energy, a wide gap and few dangling bonds. First the learned potential PET-MAD-S 1.6 quenched them from the melt at a median rate of about 70 K/ps, with springs to keep hot anions from pairing. r²SCAN, in an earlier build of our DFT code, then aged each by keeping whichever of over 100 local disturbances lowered it, and r²SCAN+rVV10 relaxed it to zero stress. This record uses 2 of them.", "check_against_measurements": "We found no measured energy of solution or charge level to check these against. Ten ions' bonds in silica, two silicate glasses and As₂Se₃ were a mean of 3.7% from those in X-ray absorption, and mostly too long, which missed our mark of 3%. The measured ions have compensating charges nearby, which these lack, and six are in a glass of another composition.", "known_errors": "Cells scatter by a median 0.14 eV, and in 10 trials another seed's first search moved the stablest energy by a mean of 0.15 eV (each about 6% of a typical one), and at worst by 0.65 eV. In cells four times as large, 9 energies at charge +1 moved by a mean of 0.02 eV (about 1%), 16 at +2 by 0.10 eV (2%), and 10 at higher charges by 0.25 eV (5%), and at worst by 0.53 eV. About a tenth of charged sites have a potential that is centred away from the guest, and can be further off. VASP's r²SCAN, at the same structures, differed from 21 energies of solution by a mean of 0.04 eV (1.5%). A search twice as hard found a site over 0.1 eV lower for 16 of 81 charges, and ended that much higher for 3. Real films have rarer and deeper sites, and other defects, than a few small cells do, and their density may differ.", "film_alone": {"atoms_in_a_cell": {"Ca": 11, "Mg": 11, "O": 66, "Si": 22}, "density_g_per_cm3": 2.88, "r²SCAN_permittivity_at_Γ_as_a_median_of_three_cells": {"static": 7.91, "optical": 2.63}, "gap_at_Γ_eV": {"r²SCAN": 4.8, "r²SCAN+rVV10": 4.7, "PBEsol": 4.13, "HSE06": 5.9, "DD-PBE0": 7.95}}, "definitions": "An energy of solution is that of moving one atom from its own crystal (hcp Cd, relaxed in each semilocal method on a dense mesh), or from the vacuum, to the lowest site found in a cell. Any electrons go to or from the middle of that method's gap. A real contact sets another Fermi level, and each eV higher adds the charge × 1 eV, so a negative energy needn't mean that the metal dissolves. A charge is the whole cell's, and needn't be the guest's oxidation state. Its images are corrected by Kumagai and Oba's scheme. Charges from 0 to +2 were tried. A learned potential relaxed over 100 starts in a cell, in its voids and its bonds, and at each charge r²SCAN relaxed the lowest few and some others. In cell 1 r²SCAN also started from low sites found there for Sn, Nb and Ca. In cell 2 r²SCAN also started from low sites found there for Zr, Pt and Mo. The guest replaces no atom, so a slow reaction with the film could end lower. A charge has values only if r²SCAN leaves no loose electron, hole or spin in the film in at least half of the cells, though the film's own bonds may take up or give a pair of electrons. A level under 0 or over the gap lies in a band. Two of the film's atoms count as bonded up to 0.33 Å over their covalent radii's sum, unless both are Si, Ge, B or P and they share two or more N, O or C neighbours. A bond is listed as broken or made only if their distance also changes by over 0.5 Å, and a metal's contacts with metals, Si or Ge aren't listed.", "stablest_charge_at_mid-gap": {"r²SCAN": "+2", "r²SCAN+rVV10": "+2", "PBEsol": "+2", "HSE06": "+2", "DD-PBE0": "+2"}, "its_mean_energy_of_solution_eV": {"from_its_crystal": {"r²SCAN": -0.09, "r²SCAN+rVV10": -0.32, "PBEsol": 0.17}, "from_the_free_atom": {"r²SCAN": -1.16, "r²SCAN+rVV10": -1.66, "PBEsol": -1.03, "HSE06": -1.17, "DD-PBE0": -1.79}}, "mean_charge_levels_over_the_valence_edge_eV": {"r²SCAN": {"+2/0": 3.4}, "r²SCAN+rVV10": {"+2/0": 3.38}, "PBEsol": {"+2/0": 2.88}, "HSE06": {"+2/0": 4.24}, "DD-PBE0": {"+2/0": 5.57}}, "methods_agree_on": {"the_stablest_charge": true, "the_sign_from_its_crystal": false, "the_sign_from_the_free_atom": true}, "by_charge": {"0": {"mean_from_its_crystal_eV": {"r²SCAN": 1.91, "r²SCAN+rVV10": 1.74, "PBEsol": 1.8}, "mean_from_the_free_atom_eV": {"r²SCAN": 0.84, "r²SCAN+rVV10": 0.4, "PBEsol": 0.61, "HSE06": 1.4, "DD-PBE0": 1.4}, "r²SCAN_lowest_sites": {"cell 1": {"from_its_crystal_eV": 1.85, "film's_bonds_changed": {"broken": {"Ca–O": 3, "Mg–O": 2}, "made": {"Ca–O": 1, "Mg–O": 3, "Si–O": 1}}, "neighbours_Å": "O 2.36, O 2.58, Mg 2.74", "guest's_Bader_charge_e": 0.11, "cell's_moment_μB": 0, "highest_filled_level": {"over_the_film's_valence_edge_eV": 2.46, "share_on_the_guest": 0.48}, "atoms_within_3.6_Å_of_the_guest_xyz": "O -0.87 -1.98 -0.96; O -1.65 1.91 -0.54; Mg 1.44 1.68 1.62; O 1.86 -1.12 -2.00; Mg 0.90 -2.77 -0.50; O 1.22 -2.45 1.50; O -1.88 -0.02 -2.55; O -0.75 2.10 2.26; Si -2.12 -1.52 -1.81; O 0.85 3.07 0.20; Si -0.62 3.14 -0.44; O 2.02 -0.02 2.72; Ca 3.14 0.54 -1.34"}, "cell 2": {"from_its_crystal_eV": 1.98, "film's_bonds_changed": {"made": {"Ca–O": 2}}, "neighbours_Å": "O 2.49, Mg 2.76, Mg 2.95, Ca 3.60", "guest's_Bader_charge_e": 0.1, "cell's_moment_μB": 0, "highest_filled_level": {"over_the_film's_valence_edge_eV": 2.12, "share_on_the_guest": 0.49}, "atoms_within_3.6_Å_of_the_guest_xyz": "O 1.56 1.92 -0.23; O -1.25 0.25 2.40; O -0.64 1.50 -2.19; Mg 1.41 1.19 -2.05; O -1.18 -2.19 1.39; Mg 2.51 -1.48 -0.49; Si -2.19 -0.95 1.80; O -0.43 2.75 1.41; O -3.13 -0.47 0.64; Si -0.23 -3.20 0.51; O 1.36 -2.96 0.39; Si 0.90 3.11 0.59; O 0.96 -0.97 3.06; O 3.03 -0.62 1.32; O -0.86 -3.19 -1.00; O 3.07 0.19 -1.61; Ca -3.25 1.38 -0.72"}}}, "+1": {"mean_from_its_crystal_eV": {"r²SCAN": 1.24, "r²SCAN+rVV10": 1.03, "PBEsol": 1.36}, "mean_from_the_free_atom_eV": {"r²SCAN": 0.17, "r²SCAN+rVV10": -0.31, "PBEsol": 0.17, "HSE06": 0.47, "DD-PBE0": 0.14}, "r²SCAN_lowest_sites": {"cell 1": {"from_its_crystal_eV": 1.44, "charge_correction_in_that_eV": 0.24, "film's_bonds_changed": {"broken": {"Ca–O": 2, "Mg–O": 1}, "made": {"Ca–O": 2}}, "neighbours_Å": "O 2.38, O 2.39, O 2.51", "guest's_Bader_charge_e": 0.83, "cell's_moment_μB": 1.0, "guest's_Hirshfeld_moment_μB": 0.49, "highest_filled_level": {"over_the_film's_valence_edge_eV": 2.55, "share_on_the_guest": 0.47}, "lowest_empty_level": {"over_the_film's_valence_edge_eV": 3.31, "share_on_the_guest": 0.42}, "atoms_within_3.6_Å_of_the_guest_xyz": "O 0.04 -2.32 -0.52; O 0.86 1.07 -1.96; O -1.11 1.25 1.87; O -2.01 -0.12 -1.98; O 1.55 -0.54 2.37; O -2.38 1.89 -0.18; O 2.26 1.82 1.18; O 2.25 -1.26 -1.86; Si 1.60 -0.11 -2.76; Ca 1.08 -2.72 1.40; Si -2.64 1.33 1.38; Mg -0.46 0.07 3.30; Si -2.78 1.33 -1.66; Si 2.16 0.94 2.61"}, "cell 2": {"from_its_crystal_eV": 1.03, "charge_correction_in_that_eV": 0.07, "film's_bonds_changed": {"broken": {"Ca–O": 17, "Mg–O": 13, "Si–O": 3}, "made": {"Ca–O": 20, "Mg–O": 16, "Si–O": 2}}, "neighbours_Å": "O 2.27, O 2.42, O 2.47, O 2.67", "guest's_Bader_charge_e": 0.84, "cell's_moment_μB": 1.0, "guest's_Hirshfeld_moment_μB": 0.46, "highest_filled_level": {"over_the_film's_valence_edge_eV": 3.12, "share_on_the_guest": 0.44}, "atoms_within_3.6_Å_of_the_guest_xyz": "O -0.97 -1.88 0.81; O 1.97 1.40 0.23; O 1.62 -1.43 -1.20; O 0.75 1.41 -2.15; O -1.81 2.07 -0.48; Si 1.98 1.98 -1.28; O -1.62 -1.07 -2.44; Si -2.55 -2.06 0.46; O 0.67 -1.22 3.00; Mg -1.05 2.32 -2.29; Ca 0.26 -3.43 -0.49; Ca 1.29 2.54 2.04; O -3.47 -0.86 -0.03"}}}, "+2": {"mean_from_its_crystal_eV": {"r²SCAN": -0.09, "r²SCAN+rVV10": -0.32, "PBEsol": 0.17}, "mean_from_the_free_atom_eV": {"r²SCAN": -1.16, "r²SCAN+rVV10": -1.66, "PBEsol": -1.03, "HSE06": -1.17, "DD-PBE0": -1.79}, "r²SCAN_lowest_sites": {"cell 1": {"from_its_crystal_eV": 0.11, "charge_correction_in_that_eV": 0.58, "film's_bonds_changed": {"broken": {"Ca–O": 8, "Mg–O": 2}, "made": {"Ca–O": 4, "Mg–O": 3}}, "neighbours_Å": "O 2.17, O 2.21, O 2.32, O 2.35, O 2.49", "guest's_Bader_charge_e": 1.38, "cell's_moment_μB": 0, "atoms_within_3.6_Å_of_the_guest_xyz": "O 0.04 1.53 1.54; O -0.35 -2.17 0.22; O -2.26 0.23 0.48; O 1.59 -0.65 -1.60; O -0.91 0.94 -2.12; O 2.52 -0.40 1.09; O 1.90 1.84 -0.84; Mg 0.06 -0.70 -2.92; Mg -1.67 2.33 1.07; Si 2.64 0.59 -1.60; Si 0.38 1.38 3.09; Si -2.23 1.88 -1.92; Ca 2.54 -2.50 -0.29; Si 0.01 -3.38 1.20"}, "cell 2": {"from_its_crystal_eV": -0.28, "charge_correction_in_that_eV": 0.5, "film's_bonds_changed": {"broken": {"Ca–O": 18, "Mg–O": 13, "Si–O": 3}, "made": {"Ca–O": 21, "Mg–O": 17, "Si–O": 2}}, "neighbours_Å": "O 2.18, O 2.28, O 2.35, O 2.36, O 2.55, O 2.60", "guest's_Bader_charge_e": 1.38, "cell's_moment_μB": 0, "atoms_within_3.6_Å_of_the_guest_xyz": "O -0.89 -1.56 1.23; O 1.67 -1.36 -0.75; O 1.75 1.40 0.71; O 0.75 1.49 -1.67; O -1.61 1.97 0.08; O -1.49 -0.91 -1.92; Si 1.98 2.05 -0.77; Si -2.44 -1.93 0.90; Mg -1.03 2.53 -1.80; Ca 0.36 -3.38 -0.03; O -3.43 -0.80 0.36"}}}}, "run_times": ["the guest's starting places, by geometry alone, 2 runs: 11 s each on 4 vCPUs (AMD EPYC 9755).", "relaxations with a learned potential, and not DFT, 12 runs (111 atoms): 6 to 39 s each on one shared H100.", "relaxations at each charge, in r²SCAN at the searches' cutoff, in our DFT code, 2 runs (111 atoms): 53 to 59 s each on one H100.", "relaxations at each charge, in r²SCAN at the searches' cutoff, in our DFT code, 9 runs (111 atoms): 162 to 500 s each on 4 vCPUs (AMD EPYC 9755).", "relaxations of the film with the guest taken out, in r²SCAN at the searches' cutoff, in our DFT code, 4 runs (110 atoms): 178 to 422 s each on 4 vCPUs (AMD EPYC 9755).", "single points in r²SCAN, with the search for lower states, in our DFT code, 4 runs (110 atoms): 110 to 188 s each on 8 vCPUs (AMD EPYC 9755).", "single points in r²SCAN, then r²SCAN+rVV10, then PBEsol, with the search for lower states, in our DFT code, 8 runs (110 to 111 atoms): 50 to 223 s each on 8 vCPUs (AMD EPYC, AMD EPYC 9755, Intel Xeon).", "single points in HSE06, then DD-PBE0, with the search for lower states, in our DFT code, 2 runs (110 atoms): 20 to 23 s each on one H200.", "single points in HSE06, then DD-PBE0, with the search for lower states, in our DFT code, 6 runs (111 atoms): 15 to 27 s each on one H100.", "the free atom in r²SCAN, in our DFT code (1 atoms): 21 s on 8 vCPUs (AMD EPYC).", "the free atom in r²SCAN+rVV10, in our DFT code (1 atoms): 33 s on 8 vCPUs (AMD EPYC).", "the free atom in PBEsol, in our DFT code (1 atoms): 8 s on 8 vCPUs (AMD EPYC).", "the free atom in HSE06, in our DFT code (1 atoms): 29 s on 8 vCPUs (AMD EPYC).", "the free atom in DD-PBE0, in our DFT code (1 atoms): 44 s on 8 vCPUs (AMD EPYC 9755).", "the guest's own crystal, relaxed in r²SCAN, in our DFT code (2 atoms): 21 s on 8 vCPUs (AMD EPYC).", "the guest's own crystal, relaxed in r²SCAN+rVV10, in our DFT code (2 atoms): 26 s on 8 vCPUs (AMD EPYC).", "the guest's own crystal, relaxed in PBEsol, in our DFT code (2 atoms): 16 s on 8 vCPUs (AMD EPYC)."]}